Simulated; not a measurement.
{"formula": "Ni2FeTe2", "space_group": "P2_1/m", "property": "magnetic ground state among collinear orders", "method": {"name": "r²SCAN", "program": "dft", "known_error": "On metals of V to Ni other than oxides and halides in our tests, it told rightly whether a magnet has a net moment or is an antiferromagnet in 82 of 96, made strong magnets' net moments 14% too large on average, and gave moments to 13 of 22 that have no magnetic order. Its competing phases and elements may have used any of our builds. Put on one zero, their energies agreed within 0.13 meV per atom in nine of ten, but about one magnetic run in fifty ended in another state."}, "notes": ["The moments are spins alone, and a site's is that within a sphere whose radius is about 0.4 of its atom's shortest bond.", "A label such as Ni1 counts that element's sites, in the structure's order.", "The values with spin–orbit coupling rest on a further run, with no atom moved and the spins started along c. All the others leave it out.", "Moments that are too large can reverse the polarisation's sign, as they do in iron.", "In our tests r²SCAN made most magnetic metals' net moments too large, a few by over half. A weak moment can be several times too large, and even a large one may not be real."], "caution": "Some of these results are doubtful; see the notes after them.", "values": {"magnetic_order": "ferromagnetic", "kind_of_order_is_decided_in_this_method": false, "net_moment_μB_per_formula_unit": 2.98, "magnetisation_T": 0.38, "site_moments_μB": {"Ni1": 0.28, "Ni2": -0.22, "Fe": 2.94}, "spin_polarisation_at_fermi_level_percent": -3, "with_spin_orbit": {"sizes_of_spin_moments_μB": {"Ni": 0.27, "Fe": 2.94}, "net_spin_moment_μB_per_formula_unit": 2.94}, "without_it_on_the_same_k_points": {"sizes_of_spin_moments_μB": {"Ni": 0.27, "Fe": 2.94}, "net_spin_moment_μB_per_formula_unit": 2.93}, "list_of_orders": [{"order": "parallel spins", "energy_meV_per_magnetic_atom": 0}, {"order": "spins opposed in none of the Fe–Fe pairs at 2.57 Å, none at 6.01 Å and all at 6.45 Å", "energy_meV_per_magnetic_atom": 4.8}, {"order": "spins opposed in none of the Fe–Fe pairs at 2.57 Å, all at 6.01 Å and all at 6.45 Å", "energy_meV_per_magnetic_atom": 12.8}, {"order": "spins opposed in none of the Fe–Fe pairs at 2.57 Å, all at 6.01 Å and none at 6.45 Å", "energy_meV_per_magnetic_atom": 16.2}, {"order": "spins opposed in all of the Fe–Fe pairs at 2.57 Å, none at 6.01 Å and none at 6.45 Å", "energy_meV_per_magnetic_atom": 277}]}, "structure": {"cell": {"a": 6.451, "b": 3.781, "c": 7.441, "beta": 90.03}, "sites": [["Ni", "2e", 0.008, 0.25, 0.1356], ["Ni", "2e", 0.711, 0.25, 0.3689], ["Fe", "2e", 0.9918, 0.25, 0.6167], ["Te", "2e", 0.2612, 0.25, 0.8798], ["Te", "2e", 0.3039, 0.25, 0.3726]], "relaxed_in": "r²SCAN", "starting_structure": "a calculated one, made by putting other elements into a structure from the Materials Project or the Crystallography Open Database and relaxing it with the learned potential PET-OMat"}, "ground_state": {"method": "r²SCAN", "program": "dft", "energy_above_hull_meV_per_atom": 63}, "notes_on_the_results": {"notes": ["By their coarse meshes of k-points, the list's energies can be several meV off.", "The polarisation is averaged over about 0.1 eV, and is negative since it favours the minority spin.", "The magnetic order is undecided, since the lowest states are too close to rank with confidence. One of them has opposed spins and no net moment, and the values are for another.", "This is the lowest state found from 14 collinear starts. The list's distances and energies, per Fe, are from rougher runs with fewer k-points, on the structure relaxed from parallel spins. With the two compared states relaxed and with the full k-points, the best other state lies 3.4 meV per Fe higher. The list leaves out further states, from +98 up."]}}